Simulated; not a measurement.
{"formula": "Cr2C", "space_group": "P-31m", "property": "orbital make-up of the electronic states", "method": {"name": "r²SCAN, with Löwdin's projections of the states", "program": "our DFT code", "known_error": "In our tests on 61 crystals, our DFT code and VASP agreed within 0.05 eV on a centre and 1 point on a share nine times in ten, but another choice of orbitals often changes a share by 10 to 60% of itself, and typically moves a centre by 0.1 eV, or by 0.3 for an early metal's d and 0.7 for a metal's p."}, "notes": ["Our DFT code projects the states on free atoms' orbitals, made orthogonal by Löwdin's method, and our own script averages over energy, so counts and shares are approximate.", "A shell's centre is the mean energy of the middle 80% of its filled states, over all its element's atoms, and its marks are the means around their 10% and 90% points. Its count includes its share of the bonds, so a formally empty shell has one too.", "Energies are from the Fermi level, and states are counted down to −17 eV. A shell may have gaps between its marks, so its centre is a mean and needn't be a level. Weight in a distant band can pull a mark far out, and the centre too.", "Densities of states are of both spins, and are converged to about 5%, except beside narrow peaks and in dips. Those at the Fermi level are averaged over about 0.1 eV, so beside a steep edge they take in its tail.", "The rest of the states lies in shells that aren't named, such as most elements' outer s, or in no orbital, as between the atoms. Most metals' empty p shells aren't projected on, so their neighbours' counts and shares take in part of that weight.", "The remaining notes are on the crystal's structure and ground state.", "r²SCAN puts the magnetic metals Cr, Fe and Co too low in energy beside many of their compounds, so one that has been made can seem unstable, most of all where that element is among its competing phases.", "r²SCAN can give a metal moments that are too large, or that the real one lacks, and can choose the wrong order."], "caution": "The crystal's structure or ground state is in some doubt; see the notes after the results.", "values": {"filled_shells": {"Cr 3d": {"electrons_per_atom": 5.0, "centre_eV": -2.59, "lower_mark_eV": -6.1, "upper_mark_eV": -0.7}, "C 2p": {"electrons_per_atom": 3.4, "centre_eV": -4.78, "lower_mark_eV": -6.3, "upper_mark_eV": -2.4}}, "states_at_the_fermi_level_per_eV_per_atom": 0.27, "mean_states_per_eV_per_atom_in_ranges_from_the_fermi_level": {"−1.5 to 0 eV": 0.71, "−0.3 to 0 eV": 0.46, "0 to 0.3 eV": 0.54, "0 to 1.5 eV": 0.87}, "shares_at_the_fermi_level_percent": {"Cr 3d": 90, "C 2p": 7, "the rest": 4}, "states_at_the_fermi_level_per_eV_per_atom_of_its_element": {"Cr 3d": 0.36, "C 2p": 0.054}}, "structure": {"cell": {"a": 4.916, "c": 4.487}, "sites": [["Cr", "6k", 0.3491, 0, 0.2347], ["C", "1a", 0, 0, 0], ["C", "2d", "1/3", "2/3", 0.5]], "relaxed_in": "r²SCAN", "starting_structure": "a calculated one from the Alexandria database"}, "ground_state": {"method": "r²SCAN", "program": "our DFT code", "energy_above_hull_meV_per_atom": 21, "magnetic_order": "antiferromagnetic"}, "notes_on_the_results": {"notes": ["Within 1.5 eV of the Fermi level the density of states, per eV and atom and averaged over about 0.1 eV, is highest (1.18) at +0.90 eV. Within 1.5 eV of the Fermi level it is lowest (0.25) at −0.05 eV.", "The remaining notes are on the crystal's structure and ground state.", "Another structure of this formula, one built by analogy with a form of V₂C, in space group Pbcn, lies 16 meV per atom below the crystal.", "A non-collinear magnetic order, of which none was calculated, is likely to be lower.", "In its magnetic order, a distortion strains the crystal by up to 1.2% and shifts atoms by up to 0.02 Å, which is averaged out in the structure that is given."]}, "run_times": {"this_property": ["Our DFT code, r²SCAN single point with density of states (9 atoms, 648 k-points, 3,840-point k-mesh for the density of states, spin-polarised): 2.6 min on 16 vCPUs (AMD EPYC)."]}}